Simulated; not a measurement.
{"formula": "CaSO4", "space_group": "Pnma", "property": "effective masses", "method": {"name": "r²SCAN without spin–orbit coupling or phonons, as the bare bands' conductivity masses, averaged over each edge's carriers at 300 K", "program": "The DFT code and BoltzTraP2 26.3.1", "known_error": "We have no test on bands as narrow as its holes', whose masses depend strongly on the functional, and whose real carriers often hop as small polarons, while in our tests the electrons' masses of 12 semiconductors were 8% off HSE06's."}, "notes": ["A carrier's mass is the harmonic mean over directions.", "The distance to the next band is the least at one k-point, among the states within 0.1 eV of the edge.", "Coordinates of k are in the reciprocal axes of the conventional cell.", "The remaining notes are on the crystal's structure and ground state.", "A crystal with this formula and space group has been made, but this one began from another, predicted structure, and needn't have the same arrangement of atoms.", "The gap in r²SCAN is typically 20 to 30% too narrow, by our tests."], "caution": "The crystal's structure or ground state is in some doubt; see the notes after the results.", "values": {"electron_mass_mₑ": 0.81, "electron_masses_by_direction_mₑ": {"along b": 0.64, "along a": 0.82, "along c": 1.1}, "electron_density_of_states_mass_mₑ": 0.75, "effective_density_of_conduction_states_at_300_K_per_cm3": 1.6e+19, "conduction_bottom_at": "Γ", "distance_to_the_next_conduction_band_eV": 0.18, "hole_mass_mₑ": 5.2, "hole_masses_by_direction_mₑ": {"along b": 2.3, "along c": 11, "along a": 20}, "hole_density_of_states_mass_mₑ": 12, "effective_density_of_valence_states_at_300_K_per_cm3": 1e+21, "valence_top_at": "near k = (0, 0, 0.18)", "distance_to_the_next_valence_band_eV": 0.0}, "structure": {"cell": {"a": 7.811, "b": 5.299, "c": 6.825}, "sites": [["Ca", "4c", 0.1923, 0.25, 0.1784], ["S", "4c", 0.0531, 0.25, 0.6772], ["O", "4c", 0.1992, 0.25, 0.5401], ["O", "4c", 0.3885, 0.25, 0.9251], ["O", "8d", 0.0638, 0.0208, 0.8029]], "relaxed_in": "r²SCAN", "starting_structure": "a calculated one from the Alexandria database"}, "ground_state": {"method": "r²SCAN", "program": "dft", "energy_above_hull_meV_per_atom": 44, "magnetic_order": "none"}, "notes_on_the_results": {"notes": ["The remaining notes are on the crystal's structure and ground state.", "The crystal's relaxation moved far from the starting structure.", "The crystal lies 44 meV per atom above another structure of this formula, a measured one (COD 9017811) in space group Cmcm."]}, "run_times": {"this_property": ["r²SCAN single point with band energies, 5 runs (24 atoms, 36 k-points): from 18 s (bands at 234 k-points) to 71 s (bands at 320 k-points) on 16 vCPUs (Intel Xeon), summing to 2.7 min.", "r²SCAN single point with band energies, 2 runs (24 atoms, 36 k-points): 12 s (bands at 1 k-point) and 13 s (bands at 9 k-points) on 4 vCPUs (Intel Xeon).", "BoltzTraP2, band interpolation and Boltzmann transport (24 atoms, 12 bands, 507 irreducible k-points): 18 s on 4 vCPUs (AMD EPYC).", "Together these used 46 vCPU-minutes."]}}